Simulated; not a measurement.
{"formula": "TiVMoAl", "space_group": "F-43m", "property": "orbital make-up of the electronic states", "method": {"name": "r²SCAN, with Löwdin's projections of the states", "program": "our DFT code", "known_error": "In our tests on 61 crystals, our DFT code and VASP agreed within 0.05 eV on a centre and 1 point on a share nine times in ten, but another choice of orbitals often changes a share by 10 to 60% of itself, and typically moves a centre by 0.1 eV, or by 0.3 for an early metal's d and 0.7 for a metal's p."}, "notes": ["Our DFT code projects the states on free atoms' orbitals, made orthogonal by Löwdin's method, and our own script averages over energy, so counts and shares are approximate.", "A shell's centre is the mean energy of the middle 80% of its filled states, over all its element's atoms, and its marks are the means around their 10% and 90% points. Its count includes its share of the bonds, so a formally empty shell has one too.", "Energies are from the Fermi level, and states are counted down to −17 eV. A shell may have gaps between its marks, so its centre is a mean and needn't be a level. Weight in a distant band can pull a mark far out, and the centre too.", "Densities of states are of both spins, and are converged to about 5%, except beside narrow peaks and in dips. Those at the Fermi level are averaged over about 0.1 eV, so beside a steep edge they take in its tail.", "The rest of the states lies in shells that aren't named, such as most elements' outer s, or in no orbital, as between the atoms. Most metals' empty p shells aren't projected on, so their neighbours' counts and shares take in part of that weight.", "The remaining notes are on the crystal's structure and ground state.", "r²SCAN can give a metal moments that are too large, or that the real one lacks, and can choose the wrong order."], "structure": {"cell": {"a": 6.231}, "sites": [["Ti", "4a", 0, 0, 0], ["V", "4b", 0.5, 0.5, 0.5], ["Mo", "4c", 0.25, 0.25, 0.25], ["Al", "4d", 0.75, 0.75, 0.75]], "relaxed_in": "r²SCAN", "starting_structure": "a calculated one from the Alexandria database"}, "values": {"filled_shells": {"Ti 3d": {"electrons_per_atom": 2.9, "centre_eV": -1.94, "lower_mark_eV": -4.1, "upper_mark_eV": -0.4}, "V 3d": {"electrons_per_atom": 3.9, "centre_eV": -1.78, "lower_mark_eV": -3.6, "upper_mark_eV": -0.6}, "Mo 4d": {"electrons_per_atom": 5.4, "centre_eV": -2.28, "lower_mark_eV": -4.1, "upper_mark_eV": -1.3}, "Al 3p": {"electrons_per_atom": 2.5, "centre_eV": -2.85, "lower_mark_eV": -4.7, "upper_mark_eV": -1.0}}, "states_at_the_fermi_level_per_eV_per_atom": 0.37, "mean_states_per_eV_per_atom_in_ranges_from_the_fermi_level": {"−1.5 to 0 eV": 0.73, "−0.3 to 0 eV": 0.33, "0 to 0.3 eV": 0.43, "0 to 1.5 eV": 0.96}, "shares_at_the_fermi_level_percent": {"Ti 3d": 47, "V 3d": 24, "Mo 4d": 15, "Al 3p": 4, "the rest": 10}, "states_at_the_fermi_level_per_eV_per_atom_of_its_element": {"Ti 3d": 0.7, "V 3d": 0.37, "Mo 4d": 0.22, "Al 3p": 0.063}}, "ground_state": {"method": "r²SCAN", "program": "our DFT code", "energy_above_hull_meV_per_atom": 28, "magnetic_order": "ferrimagnetic"}, "notes_on_the_results": {"notes": ["Within 1.5 eV of the Fermi level the density of states, per eV and atom and averaged over about 0.1 eV, is highest (1.46) at +0.60 eV. Within 1.5 eV of the Fermi level it is lowest (0.32) at −0.20 eV."]}, "run_times": {"this_property": ["Our DFT code, r²SCAN single point with density of states (4 atoms, 10×10×10 k-mesh, 18×18×18 k-mesh for the density of states, spin-polarised): 53 s on 4 vCPUs (AMD EPYC)."]}}